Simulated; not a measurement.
{"material": "amorphous Ni₆₁Si₃₃Ta₆", "nominal_atomic_percent": {"Ni": 61.0, "Si": 33.0, "Ta": 6.0}, "how_its_cells_were_made": "The learned potential PET-MAD-S 1.6 cooled 6 melts of about 100 atoms (starting temperature 1700 to 1900 K) at 18 to 20 K/ps, with its pressure corrected to DFT's, to 45% of their starting temperature, and then to 300 K in a few ps. VASP, in r²SCAN at one k-point, without spin, then relaxed each glass's atoms and volume at 0 K. So fast a quench leaves more disorder than a real glass has, and the composition may really crystallise or unmix.", "cells": 6, "density": {"method": "The volume that VASP's r²SCAN gave after the learned potential's quench.", "known_error": "Against 31 measured amorphous metals it was 3% high on average, and its root-mean-square error in a change was 9%.", "g_per_cm3": 8.13}, "resistivity": {"method": "Calculated by the Kubo–Greenwood formula, in r²SCAN without spin, by our plane-wave PAW DFT code, at 500 eV on a shifted 3×3×3 mesh. The formula's delta function is broadened to a half-width of 0.1 eV at 1/e of its height. The cells' conductivities are averaged over the axes and then over the cells. The structure is VASP's relaxed one, with no thermal motion, so the temperature enters only by the Fermi function. Spin–orbit coupling, localisation beyond the cell, and a real sample's impurities, voids and surfaces are left out.", "known_error": "It narrowly missed our bar on 93 measured amorphous metals with under 40% of Mn, Fe and Co. It was about 10% low on average, and the root-mean-square error of the logarithm was 26% (32% among films), against 53% for one constant. By a split made afterwards, the 71 that are based on transition metals give 21% against 28%, with 83% of clearly different pairs in the right order, where our bar is 85%. All ten that measure over 300 µΩ cm came out at 0.4 to 0.7 of that. Only one of the 93 held nitrogen, and none was a boride or phosphide of an early transition metal.", "numerical_tests": "In tests on other cells, a 4×4×4 mesh moved seven resistivities by −2 to +7%. In PBEsol, 200 atoms moved three glasses' by about 1%, and raised a better conductor's by 19%. Our own sum on VASP's matrix elements agreed within 3% in three cells, in r²SCAN and PBEsol.", "cautions": ["Some of these results are doubtful; see the notes after them."], "at_300_k_microohm_cm": 187.0, "its_standard_error_over_the_cells": 7.0, "by_cell_microohm_cm": {"1": 188.0, "2": 186.0, "3": 178.0, "4": 213.0, "5": 196.0, "6": 166.0}, "at_other_broadenings_microohm_cm": {"0.05 eV": 205.0, "0.2 eV": 180.0, "0.4 eV": 174.0}, "notes_on_the_results": {"cautions": ["In cell 3, Bragg reflections are stronger than in most of our glasses, and such partial order can lower the resistivity.", "In cell 2, the program found no broadening at which the conductivity is level at 300 K.", "Among the checked alloys that were calculated at 100 to 200 µΩ cm, one constant did as well as this method (22%), so a small difference from another such alloy may not be real."]}}, "thermal_conductivity": {"method": "The electrons' part is from the same Kubo–Greenwood sums, in r²SCAN without spin, by our plane-wave PAW DFT code. The vibrations' part is by the harmonic theory of Allen and Feldman, in r²SCAN without spin, by our plane-wave PAW DFT code. That relaxed the atoms of cells 1 and 2 again, and found the force constants by perturbation theory, at 500 eV and Γ with the levels smeared by 0.2 eV. They were interpolated to 4×4×4 wavevectors, and the theory's delta function was given a standard deviation of 0.71 meV. The structure is frozen at every temperature. Anharmonicity and the long free paths of sound waves are left out.", "known_error": "It failed our check on 17 totals from laboratories, with a root-mean-square error of the logarithm of 44%, against 42% for a guess from one resistivity for all. Without one paper's three Fe–Sn films, whose values are indirect, those are 27 and 39%. By a split made afterwards, the seven non-magnetic ones, all bulk glasses of Zr or Pd, give 9 and 15%, but are too few to judge by. The electrons' part has the resistivity's error. In five non-magnetic glasses the vibrations' part was 0.4 to 0.8 of what the measured total leaves after the Wiedemann–Franz law. Only room temperature was compared.", "total_at_300_k_w_per_m_k": 4.67, "electrons_part_at_300_k_w_per_m_k": 3.94, "their_lorenz_number_v2_per_k2": 2.45e-08, "vibrations_part_at_300_k_w_per_m_k": 0.73, "total_by_temperature_w_per_m_k": {"100 K": 1.82, "150 K": 2.6, "200 K": 3.31, "250 K": 4.0, "300 K": 4.67, "400 K": 6.0, "500 K": 7.33, "600 K": 8.68}}, "thermopower": {"method": "The same Kubo–Greenwood sums, in r²SCAN without spin, by our plane-wave PAW DFT code.", "known_error": "It isn't converged in the mesh or the broadening, and halving or doubling that flipped its sign in about a third of 270 alloys. In three papers' nine glasses, eight of them based on Ca or Ga, its sign was right, and its root-mean-square error was 4 µV/K, against 6 for guessing zero. It didn't follow their changes with composition.", "at_300_k_microvolt_per_k": 3.0, "its_standard_error_over_the_cells": 1.0, "at_other_broadenings_microvolt_per_k": {"0.05 eV": 5.3, "0.2 eV": 1.8}}, "density_of_states": {"method": "Our sums over the same levels, in r²SCAN without spin, by our plane-wave PAW DFT code, each broadened by exp(−x²/s²) with s = 0.15 eV, and counting both spins.", "known_error": "It wasn't checked against measurements. A measured Sommerfeld coefficient is larger than the bare one, by the electrons' coupling to vibrations and spins.", "at_the_fermi_level_per_ev_and_atom": 0.46, "bare_sommerfeld_coefficient_mj_per_k2_and_mole_of_atoms": 1.1, "by_depth_below_the_fermi_level_per_ev_and_atom": {"0.5 eV": 0.72, "1 eV": 1.25, "1.5 eV": 1.89, "2 eV": 1.73, "2.5 eV": 1.55, "3 eV": 1.64, "3.5 eV": 1.41, "4 eV": 0.92, "4.5 eV": 0.74, "5 eV": 0.55, "5.5 eV": 0.41, "6 eV": 0.34, "6.5 eV": 0.3, "7 eV": 0.26, "7.5 eV": 0.14, "8 eV": 0.02}}, "thermodynamics": {"method": "Our harmonic sums over the modes of cells 1 and 2, in r²SCAN without spin, by our plane-wave PAW DFT code, at constant volume and with no part for electrons or spins.", "known_error": "They weren't checked against measurements. They leave out anharmonicity, expansion, the glass transition and the configurational entropy.", "heat_capacity_j_per_g_k": {"100 K": 0.214, "150 K": 0.3, "200 K": 0.349, "250 K": 0.379, "300 K": 0.397, "400 K": 0.417, "500 K": 0.427, "600 K": 0.433}, "vibrational_entropy_at_300_k_j_per_k_and_mole_of_atoms": 27.3, "zero_point_energy_mev_per_atom": 42.8}, "run_times": ["r²SCAN ground state and Kubo–Greenwood sums in our DFT code, 6 runs (100 atoms): 156 to 184 s each on 16 vCPUs (AMD EPYC).", "r²SCAN relaxation, perturbation theory and Allen–Feldman sums in our DFT code, 2 runs (100 atoms): 611 to 616 s each on 16 vCPUs (AMD EPYC)."]}